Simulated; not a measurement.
{"formula": "Ca2NiRh3Ga4", "space_group": "P-4m2", "property": "optical response and colour of a metal", "method": {"name": "r²SCAN", "program": "dft", "known_error": "In our tests on 21 metals, its reflectance near 633 nm missed the measured one by 4 percentage points in the median, but by 19 to 28 in copper, TiN and AuAl₂, and in an earlier test by 38 in VN."}, "notes": ["The spectrum is that of independent particles, without local fields or spin–orbit coupling. The free electrons' damping isn't calculated, but taken as 0.1 eV. The transitions between bands are smeared by 0.1 eV, and their lifetimes, which would smooth peaks and dips, are left out.", "A reflectance is a flat surface's at normal incidence, and the colour is that of its mirror reflection in daylight. They and ε are means over polarisations. The film is free-standing and has that mean ε, and the sunlight is AM1.5G. The sphere is far smaller than the wavelength, and a value for a range is a mean over photon energy.", "The lowest plasmon is taken as the first energy at which ε₁ rises through zero with an ε₂ under 2, or under 5 if that zero is sharp. The strongest peak of energy loss can lie far higher. Over 8 eV ε₁ often grazes zero, so the plasmon can be many eV wide, and another zero could have counted. Its energy hasn't been tested against measurement."], "structure": {"cell": {"a": 4.154, "c": 10.205}, "sites": [["Ca", "2g", 0, 0.5, 0.2435], ["Ni", "1a", 0, 0, 0], ["Rh", "1b", 0.5, 0.5, 0], ["Rh", "2g", 0, 0.5, 0.6339], ["Ga", "1c", 0.5, 0.5, 0.5], ["Ga", "1d", 0, 0, 0.5], ["Ga", "2g", 0, 0.5, 0.8766]], "relaxed_in": "r²SCAN", "starting_structure": "a calculated one from the Alexandria database"}, "values": {"unscreened_plasma_energy_of_free_electrons_eV": 4.12, "least_unscreened_plasma_energy_over_polarisations_eV": 3.35, "polarisation_of_plasmon_and_onset": "across c", "lowest_plasmon_eV": 13.65, "interband_onset_eV": null, "reflectance_percent": {"450 nm": 55, "550 nm": 61, "633 nm": 65, "650 nm": 66}, "permittivity_at_633_nm": {"ε1": -10, "ε2": 16}, "interband_ε2": {"0.5 eV": 73, "0.75 eV": 77, "1 eV": 44, "1.25 eV": 34, "1.5 eV": 26, "2 eV": 15, "3 eV": 9.2, "5 eV": 4.3}, "plasmonic_quality_−ε1/ε2_at_633_nm": 0.63, "colour_CIELAB": {"L*": 82, "a*": 2, "b*": 6, "C*": 6}, "sunlight_absorbed_by_an_opaque_piece_percent": 34, "daylight_through_a_10_nm_film_percent": 30, "width_of_hyperbolic_range_eV": 0.0, "absorption_of_a_small_sphere_in_water_um2_per_um3": {"400 to 700 nm": 22, "700 to 1350 nm": 4.3}, "mean_interband_ε2_from_800_to_2500_nm": 50}, "ground_state": {"method": "r²SCAN", "program": "dft", "energy_above_hull_meV_per_atom": 29, "magnetic_order": "none"}, "notes_on_the_results": {"notes": ["The free electrons' plasma energy is 4.12 eV (4.5 across c and 3.3 along c). The plasmon is given for light polarised across c, where the crystal conducts best. That polarisation's ε₁ first rises through zero at 5.09 eV, but with an ε₂ of 3.8 that is too damped to count as a plasmon. With such a loss a zero counts only if its width is under a fifth of its energy, and this one's width is 4.38 eV. The lowest zero that is sharp, or has little loss, is the plasmon at 13.65 eV. By axis, the lowest plasmons are: none under 8 eV (a zero at 5.09 eV is too damped) across c and 5.90 eV (a zero at 0.29 eV is too damped) along c.", "Up to 8 eV, the mean ε₂ of the transitions between bands has a local peak of 82 at 0.6 eV. For light polarised across c, the ε₂ of the transitions between bands is already over 1 at 0.3 eV, the lowest energy that is looked at, so no onset is given. A clear window, in which it stays under 1 just above the plasmon, is looked for only where the plasmon lies under 5 eV.", "At 633 nm, depending on the polarisation, it reflects 65% across c and 67% along c, a contrast of 3 points by the unrounded values.", "The absorption of a small sphere of it in water has no strong, clear peak between 0.5 and 5 eV, but rises to 82 μm² per μm³ by 5 eV. The sphere's plasmon needs ε₁ near −3.5 and a small ε₂.", "From 5.10 eV to 5.90 eV, ε₁ is negative for one polarisation and positive for another, and that is the widest of several such stretches. But to count as hyperbolic it has to be larger in size than ε₂ in both, and no such range is 0.05 eV wide. Within that stretch it comes nearest at 5.68 eV, where ε is 0.92 + 3.7i across c and −0.79 + 3.3i along c."]}, "run_times": {"this_property": ["r²SCAN single point with independent-particle optics (10 atoms, 384 k-points, 192-point k-mesh for the optics, 157 bands, k·p interpolation between the k-points): 2.0 min on 4 vCPUs (AMD EPYC)."]}}